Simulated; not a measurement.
{"formula": "Ca2Pt3Sn5", "space_group": "Cmc2_1", "property": "relaxed structure and formation energy", "method": {"name": "r²SCAN", "program": "our DFT code", "known_error": "On alloys and other crystals with few anions or none in our tests, it missed measured formation enthalpies by 0.05 eV per atom and volumes by 1.5% on average. Its competing phases and elements may have used any of our builds. Put on one zero, their energies agreed within 0.13 meV per atom in nine of ten, but about one magnetic run in fifty ended in another state."}, "notes": ["A learned potential took the relaxation's first steps, and DFT finished it. No distortion of lower symmetry was looked for, except any that an order of spins or orbitals brings, so the crystal may be unstable against one.", "The values with spin–orbit coupling rest on a further run, with no atom moved. All the others leave it out. In our tests on six compounds, our DFT code and VASP differed by 0.01 eV per atom on average in the coupling's effect on the formation energy.", "The hull is built from a list of measured and predicted phases of these elements, in the same method. Most of those were relaxed by a learned potential and then loosely by DFT, which in a few left the potential's cell as it was.", "In our tests the cohesive energies of 22 transition metals missed by 0.4 eV per atom on average, and a compound carries its elements' errors in proportion.", "The states at the Fermi level are averaged over about 0.1 eV.", "A label such as Ca1 counts that element's sites, in the structure's order.", "The formation energy is relative to fcc Ca, fcc Pt and grey Sn.", "r²SCAN puts grey tin, the reference for Sn, about 0.1 eV per atom too far below white tin, the metal (against the real difference in Mehl et al., arXiv:2010.07168). So a metal's formation energy can be about 0.1 eV too high for each Sn atom, as our fit to measured intermetallics also finds, with a wide scatter. That changes its energy above the hull only where elemental Sn is a competing phase."], "caution": "Some of these results are doubtful; see the notes after them.", "structure": {"cell": {"a": 4.476, "b": 26.615, "c": 7.395}, "sites": [["Ca", "4a", 0, 0.0232, 0], ["Ca", "4a", 0, 0.3273, 0.0295], ["Pt", "4a", 0, 0.1067, 0.744], ["Pt", "4a", 0, 0.2778, 0.5325], ["Pt", "4a", 0, 0.4492, 0.7842], ["Sn", "4a", 0, 0.0972, 0.3771], ["Sn", "4a", 0, 0.2053, 0.8197], ["Sn", "4a", 0, 0.2087, 0.2454], ["Sn", "4a", 0, 0.3816, 0.4919], ["Sn", "4a", 0, 0.4526, 0.1625]], "relaxed_in": "r²SCAN", "before_relaxation": {"source": "a calculated one from the Alexandria database", "space_group": "Cmc2_1", "cell": {"a": 4.518, "b": 26.829, "c": 7.429}, "sites": [["Ca", "4a", 0, 0.023, 0], ["Ca", "4a", 0, 0.3281, 0.0347], ["Pt", "4a", 0, 0.1068, 0.7444], ["Pt", "4a", 0, 0.2773, 0.5388], ["Pt", "4a", 0, 0.45, 0.7851], ["Sn", "4a", 0, 0.0973, 0.3752], ["Sn", "4a", 0, 0.2052, 0.8247], ["Sn", "4a", 0, 0.2083, 0.2505], ["Sn", "4a", 0, 0.3814, 0.4968], ["Sn", "4a", 0, 0.4523, 0.1645]]}}, "values": {"formation_energy_eV_per_atom": -0.774, "energy_above_hull_meV_per_atom": 0, "cohesive_energy_eV_per_atom": 4.52, "band_gap_eV": 0.0, "states_at_fermi_level_per_eV_per_atom": 0.25, "unenhanced_sommerfeld_coefficient_mJ_per_K2_per_mol_of_atoms": 0.58, "density_g_per_cm3": 9.49, "volume_Å3_per_atom": 22.03, "magnetic_order": "none", "formation_energy_with_spin_orbit_eV_per_atom": -0.755, "band_gap_with_spin_orbit_eV": 0.0, "states_at_fermi_level_with_spin_orbit_per_eV_per_atom": 0.25, "dimensions_of_bonding": 3, "is_polar": true, "nearest_neighbours_Å": {"Pt–Sn": 2.65, "Ca–Pt": 2.92, "Ca–Sn": 3.16}, "neighbours": {"Ca1": "5 Pt (1 at 2.92, 2 at 3.16 and 2 at 3.38 Å) and 8 Sn at 3.16 to 3.41 Å", "Ca2": "10 Sn at 3.21 to 3.71 Å and 5 Pt (2 at 3.26, 2 at 3.58 and 1 at 3.72 Å) [1 more Sn at 4.23 Å]", "Pt1": "6 Sn at 2.68 to 2.91 Å and 3 Ca (1 at 2.92 and 2 at 3.26 Å)", "Pt2": "7 Sn at 2.76 to 2.87 Å and 2 Ca at 3.58 Å", "Pt3": "5 Sn at 2.65 to 2.81 Å and 4 Ca (2 at 3.16 and 2 at 3.38 Å)", "Sn1": "3 Pt (2 at 2.65 and 1 at 2.73 Å), 3 Sn (1 at 3.12 and 2 at 3.35 Å) and 4 Ca (2 at 3.21, 1 at 3.33 and 1 at 3.41 Å)", "Sn2": "4 Pt (1 at 2.68, 2 at 2.77 and 1 at 2.87 Å), 5 Sn (1 at 3.15, 2 at 3.25 and 2 at 3.46 Å) and 3 Ca (2 at 3.22 and 1 at 3.60 Å)", "Sn3": "3 Pt (2 at 2.76 and 1 at 2.81 Å), 4 Sn (1 at 3.12, 1 at 3.15 and 2 at 3.25 Å) and 3 Ca (2 at 3.22 and 1 at 3.54 Å)", "Sn4": "4 Pt (1 at 2.78, 1 at 2.81 and 2 at 2.91 Å), 1 Sn at 3.08 Å and 3 Ca (2 at 3.38 and 1 at 3.71 Å) [4 more Sn at 3.46 to 3.67 Å]", "Sn5": "4 Pt (1 at 2.76, 1 at 2.80 and 2 at 2.81 Å), 3 Sn (1 at 3.08 and 2 at 3.35 Å) and 5 Ca (2 at 3.16, 2 at 3.41 and 1 at 3.48 Å)"}, "shortest_distances_of_other_pairs_Å": {"Ca–Ca": 3.9}, "lowest_mixture_of_other_formulas": [{"formula": "CaPtSn2", "space_group": "Cmcm", "share_of_atoms": 0.4, "formation_energy_eV_per_atom": -0.767, "structure_is_by_analogy": true}, {"formula": "PtSn2", "space_group": "Fm-3m", "share_of_atoms": 0.3, "formation_energy_eV_per_atom": -0.438, "structure_is_from": "the Materials Project"}, {"formula": "CaPtSn", "space_group": "Pnma", "share_of_atoms": 0.3, "formation_energy_eV_per_atom": -1.0, "structure_is_from": "the Materials Project"}], "energy_above_that_mixture_meV_per_atom": -35}, "notes_on_the_results": {"notes": ["Another structure of this formula, one from the Materials Project in space group Pnma, is level with the crystal, and has nearly the same volume.", "No lower state came from starting with parallel spins."]}, "run_times": {"relaxation_and_ground_state": ["The learned potential PET-MAD, first guess at the structure, which DFT may not use (20 atoms): 10 s on 4 vCPUs (AMD EPYC).", "Our DFT code, r²SCAN single point, 2 runs (20 atoms): 23 s (20 k-points, spin-polarised) and 46 s (80 k-points, light settings) on 4 vCPUs.", "Our DFT code, r²SCAN single point, 3 runs (20 atoms): from 13 s to 68 s (both of those: 80 k-points, spin-polarised, light settings) on 16 vCPUs, summing to 1.9 min.", "Our DFT code, r²SCAN relaxation, 2 runs (20 atoms): 55 s (135 k-points, 6 steps) and 59 s (288 k-points, 5 steps) on 16 vCPUs (Intel Xeon).", "Our DFT code, r²SCAN single point with band energies (20 atoms, 120 k-points, bands at 123 k-points): 79 s on 16 vCPUs (Intel Xeon).", "Our DFT code, r²SCAN single point with density of states (20 atoms, 80 k-points, 640-point k-mesh for the density of states): 1.7 min on 16 vCPUs (Intel Xeon).", "Our DFT code, r²SCAN+SOC single point with density of states (20 atoms, 80 k-points, 640-point k-mesh for the density of states): 3.6 min on 16 vCPUs (Intel Xeon).", "Together these used 2.8 vCPU-hours."]}}